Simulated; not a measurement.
{"material": "amorphous Al₀.₈Nd₀.₂O₁.₅ on GaN", "family": "amorphous insulators on GaN and silicon carbide", "design": {"channel": "GaN", "host": "Al", "guest": "Nd", "share": 0.2, "nitrogen": 0}, "what": "one periodic stack of amorphous Al₀.₈Nd₀.₂O₁.₅ and GaN(0001), with two interfaces", "formula": "Al40Ga120Nd10H18N120O84", "method": "Quenched from the melt with the learned potential PET-MAD, and partly relaxed in r²SCAN (our DFT code) with the channel's inner planes held. The barriers use this stack's line-up, HSE06 edges for the channel, and dielectric-dependent PBE0 edges for the vibrating glass. The channel is two mirrored halves, whose backs are capped with hydrogen and face each other across a gap.", "check_against_measurements": {"summary": "Barriers for holes were compared with 18 photoemission values from three groups, mostly of simple oxides on GaN. A change of insulator within one group's values was 0.63 eV off, against 1.03 eV for predicting no change, but among the metal oxides alone it was hardly better than predicting no change. Barriers for electrons failed the same check (1.6 eV off, no better than no change), and oxynitrides, the interface's own dipole and the other properties are unchecked.", "properties": {"barrier for holes": {"bar": "missed, with an error in a change of 0.63 eV, where 0.5 was allowed and predicting no change gives 1.03", "least_change_taken_as_resolved": "0.65 eV"}}, "failed": {"barrier for electrons": "an error in a change of 1.63 eV, against a bar of 0.50 and 1.60 for predicting no change"}}, "known_limit": "Against 12 measured cases on GaN and SiC, ten of this method's conduction edges were within about 0.8 eV, as often high as low. MgO's was about 3 eV too low, and that of an oxide of Al and Ti 1.5 eV too high. So a change in the barrier for electrons between insulators was no better than predicting none. Where our DFT code holds a lanthanide's 4f shell in the core, it uses pslibrary's PAW files with an added f projector. That projector was set by agreement with VASP, so a repeat in VASP isn't wholly independent.", "caveats": ["The learned potential treated Nd as La. DFT has Nd with its 4f shell in the core, so the edges leave out any 4f levels.", "By our own rule, a cell is partly crystallised if its cations' strongest Bragg peak is over half a perfect crystal's. Glassy ones have 0.15 to 0.4 of it, and some lie between.", "The hybrid's gaps of these glasses can miss those of real films by about 2 eV either way. Silica's is 9.9 eV against a measured 8.9 (Afanas'ev and Stesmans, 2000), and MgO's barriers on GaN are 2.3 eV for holes and 0.1 for electrons, against a measured 1.2 and 2.8 (Supardan and colleagues, 2019)."], "against_photoemission": "This very pair wasn't compared. In the check's Al₂O₃ on GaN, the insulator's conduction edge over the channel's valence edge is 0.13 eV above the median of 3 series of measurements (whose values span 0.8 eV), and the barrier for holes is within 0.1 eV of the median of 2 series of measurements (whose values span 0.8 eV). This design may miss by another amount.", "quench_ps": 13.8, "partly_crystallised": false, "strongest_bragg_peak_of_the_cations": 0.166, "barriers_ev": {"electrons": 2.515, "holes": 1.056}, "r2scan_gap_at_one_k_point_ev": 2.015, "largest_force_left_ev_angstrom": 0.077, "structure_from_learned_potential": {"lattice_angstrom": [[9.567, 5.524, 0.0], [-9.567, 5.524, 0.0], [0.0, 0.0, 46.664]], "sites_fractional": [["Ga", 0.0, 0.5005, 0.5997], ["Ga", 0.1666, 0.8326, 0.5979], ["Ga", 0.0048, 0.0016, 0.602], ["Ga", 0.1687, 0.3335, 0.6026], ["Ga", 0.3311, 0.6641, 0.5989], ["Ga", 0.334, 0.1637, 0.5999], ["Ga", 0.4973, 0.4961, 0.6015], ["Ga", 0.6677, 0.8329, 0.5942], ["Ga", 0.5059, 0.0061, 0.6032], ["Ga", 0.67, 0.3349, 0.6027], ["Ga", 0.8368, 0.6714, 0.6029], ["Ga", 0.8313, 0.1641, 0.6031], ["N", 0.1651, 0.664, 0.5854], ["N", 0.3385, 0.9995, 0.5871], ["N", 0.167, 0.1659, 0.5871], ["N", 0.3335, 0.4988, 0.5866], ["N", 0.5013, 0.8364, 0.5881], ["N", 0.5038, 0.3322, 0.5877], ["N", 0.6652, 0.6642, 0.5878], ["N", 0.8357, 0.0008, 0.5877], ["N", 0.6706, 0.1694, 0.5879], ["N", 0.8329, 0.5029, 0.5881], ["N", 0.9998, 0.8357, 0.5869], ["N", 0.9987, 0.3304, 0.589], ["Ga", 0.166, 0.6659, 0.5444], ["Ga", 0.3346, 0.0005, 0.5454], ["Ga", 0.1667, 0.1667, 0.5457], ["Ga", 0.333, 0.4989, 0.5454], ["Ga", 0.4986, 0.8343, 0.5451], ["Ga", 0.501, 0.3331, 0.5459], ["Ga", 0.6664, 0.6642, 0.5452], ["Ga", 0.8358, 0.0023, 0.5451], ["Ga", 0.6673, 0.1674, 0.5461], ["Ga", 0.8328, 0.5002, 0.546], ["Ga", 0.9994, 0.8337, 0.5454], ["Ga", 0.0003, 0.3327, 0.5463], ["N", 0.0, 0.5, 0.5319], ["N", 0.1667, 0.8333, 0.5319], ["N", 0.0, 0.0, 0.5319], ["N", 0.1667, 0.3333, 0.5319], ["N", 0.3333, 0.6667, 0.5319], ["N", 0.3333, 0.1667, 0.5319], ["N", 0.5, 0.5, 0.5319], ["N", 0.6667, 0.8333, 0.5319], ["N", 0.5, 0.0, 0.5319], ["N", 0.6667, 0.3333, 0.5319], ["N", 0.8333, 0.6667, 0.5319], ["N", 0.8333, 0.1667, 0.5319], ["Ga", 0.0, 0.5, 0.49], ["Ga", 0.1667, 0.8333, 0.49], ["Ga", 0.0, 0.0, 0.49], ["Ga", 0.1667, 0.3333, 0.49], ["Ga", 0.3333, 0.6667, 0.49], ["Ga", 0.3333, 0.1667, 0.49], ["Ga", 0.5, 0.5, 0.49], ["Ga", 0.6667, 0.8333, 0.49], ["Ga", 0.5, 0.0, 0.49], ["Ga", 0.6667, 0.3333, 0.49], ["Ga", 0.8333, 0.6667, 0.49], ["Ga", 0.8333, 0.1667, 0.49], ["N", 0.1667, 0.6667, 0.4762], ["N", 0.3333, 1.0, 0.4762], ["N", 0.1667, 0.1667, 0.4762], ["N", 0.3333, 0.5, 0.4762], ["N", 0.5, 0.8333, 0.4762], ["N", 0.5, 0.3333, 0.4762], ["N", 0.6667, 0.6667, 0.4762], ["N", 0.8333, 1.0, 0.4762], ["N", 0.6667, 0.1667, 0.4762], ["N", 0.8333, 0.5, 0.4762], ["N", 0.0, 0.8333, 0.4762], ["N", 1.0, 0.3333, 0.4762], ["Ga", 0.1667, 0.6667, 0.4343], ["Ga", 0.3333, 1.0, 0.4343], ["Ga", 0.1667, 0.1667, 0.4343], ["Ga", 0.3333, 0.5, 0.4343], ["Ga", 0.5, 0.8333, 0.4343], ["Ga", 0.5, 0.3333, 0.4343], ["Ga", 0.6667, 0.6667, 0.4343], ["Ga", 0.8333, 1.0, 0.4343], ["Ga", 0.6667, 0.1667, 0.4343], ["Ga", 0.8333, 0.5, 0.4343], ["Ga", 0.0, 0.8333, 0.4343], ["Ga", 1.0, 0.3333, 0.4343], ["N", 0.0, 0.5, 0.4206], ["N", 0.1667, 0.8333, 0.4206], ["N", 0.0, 0.0, 0.4206], ["N", 0.1667, 0.3333, 0.4206], ["N", 0.3333, 0.6667, 0.4206], ["N", 0.3333, 0.1667, 0.4206], ["N", 0.5, 0.5, 0.4206], ["N", 0.6667, 0.8333, 0.4206], ["N", 0.5, 0.0, 0.4206], ["N", 0.6667, 0.3333, 0.4206], ["N", 0.8333, 0.6667, 0.4206], ["N", 0.8333, 0.1667, 0.4206], ["Ga", 0.0, 0.5, 0.3786], ["Ga", 0.1667, 0.8333, 0.3786], ["Ga", 0.0, 0.0, 0.3786], ["Ga", 0.1667, 0.3333, 0.3786], ["Ga", 0.3333, 0.6667, 0.3786], ["Ga", 0.3333, 0.1667, 0.3786], ["Ga", 0.5, 0.5, 0.3786], ["Ga", 0.6667, 0.8333, 0.3786], ["Ga", 0.5, 0.0, 0.3786], ["Ga", 0.6667, 0.3333, 0.3786], ["Ga", 0.8333, 0.6667, 0.3786], ["Ga", 0.8333, 0.1667, 0.3786], ["N", 0.1667, 0.6667, 0.3649], ["N", 0.3333, 1.0, 0.3649], ["N", 0.1667, 0.1667, 0.3649], ["N", 0.3333, 0.5, 0.3649], ["N", 0.5, 0.8333, 0.3649], ["N", 0.5, 0.3333, 0.3649], ["N", 0.6667, 0.6667, 0.3649], ["N", 0.8333, 1.0, 0.3649], ["N", 0.6667, 0.1667, 0.3649], ["N", 0.8333, 0.5, 0.3649], ["N", 0.0, 0.8333, 0.3649], ["N", 1.0, 0.3333, 0.3649], ["H", 0.3333, 1.0, 0.3431], ["H", 0.1667, 0.1667, 0.3431], ["H", 0.3333, 0.5, 0.3431], ["H", 0.5, 0.8333, 0.3431], ["H", 0.6667, 0.6667, 0.3431], ["H", 0.6667, 0.1667, 0.3431], ["H", 0.8333, 0.5, 0.3431], ["H", 0.0, 0.8333, 0.3431], ["H", 1.0, 0.3333, 0.3431], ["Ga", 0.999, 0.4925, 0.9994], ["Ga", 0.1656, 0.8338, 0.0013], ["Ga", 0.0054, 0.9999, 0.0005], ["Ga", 0.1715, 0.3337, 0.0014], ["Ga", 0.3329, 0.6686, 0.0035], ["Ga", 0.3377, 0.1712, 0.9973], ["Ga", 0.4993, 0.5055, 0.9979], ["Ga", 0.6691, 0.8337, 0.0015], ["Ga", 0.4989, 0.0, 0.0023], ["Ga", 0.667, 0.3384, 0.9995], ["Ga", 0.84, 0.6657, 0.0032], ["Ga", 0.8328, 0.1651, 0.0012], ["N", 0.1613, 0.6632, 0.014], ["N", 0.3334, 0.0022, 0.0136], ["N", 0.1705, 0.1671, 0.0137], ["N", 0.3355, 0.503, 0.0149], ["N", 0.5022, 0.834, 0.0151], ["N", 0.5014, 0.34, 0.0127], ["N", 0.6702, 0.6665, 0.013], ["N", 0.8371, 0.0006, 0.0138], ["N", 0.6661, 0.1692, 0.0134], ["N", 0.8364, 0.4967, 0.0147], ["N", 0.0024, 0.8344, 0.0155], ["N", 0.0009, 0.3296, 0.0137], ["Ga", 0.1649, 0.6658, 0.0559], ["Ga", 0.333, 0.0011, 0.0556], ["Ga", 0.1678, 0.1666, 0.0554], ["Ga", 0.3342, 0.4999, 0.0562], ["Ga", 0.5005, 0.8335, 0.0566], ["Ga", 0.4998, 0.3343, 0.0548], ["Ga", 0.6662, 0.6657, 0.0555], ["Ga", 0.8346, 0.0003, 0.0558], ["Ga", 0.6668, 0.1677, 0.0557], ["Ga", 0.8338, 0.4988, 0.0561], ["Ga", 0.0007, 0.834, 0.0566], ["Ga", 0.0005, 0.3333, 0.0558], ["N", 0.0, 0.5, 0.0694], ["N", 0.1667, 0.8333, 0.0694], ["N", 0.0, 0.0, 0.0694], ["N", 0.1667, 0.3333, 0.0694], ["N", 0.3333, 0.6667, 0.0694], ["N", 0.3333, 0.1667, 0.0694], ["N", 0.5, 0.5, 0.0694], ["N", 0.6667, 0.8333, 0.0694], ["N", 0.5, 0.0, 0.0694], ["N", 0.6667, 0.3333, 0.0694], ["N", 0.8333, 0.6667, 0.0694], ["N", 0.8333, 0.1667, 0.0694], ["Ga", 0.0, 0.5, 0.1113], ["Ga", 0.1667, 0.8333, 0.1113], ["Ga", 0.0, 0.0, 0.1113], ["Ga", 0.1667, 0.3333, 0.1113], ["Ga", 0.3333, 0.6667, 0.1113], ["Ga", 0.3333, 0.1667, 0.1113], ["Ga", 0.5, 0.5, 0.1113], ["Ga", 0.6667, 0.8333, 0.1113], ["Ga", 0.5, 0.0, 0.1113], ["Ga", 0.6667, 0.3333, 0.1113], ["Ga", 0.8333, 0.6667, 0.1113], ["Ga", 0.8333, 0.1667, 0.1113], ["N", 0.1667, 0.6667, 0.125], ["N", 0.3333, 1.0, 0.125], ["N", 0.1667, 0.1667, 0.125], ["N", 0.3333, 0.5, 0.125], ["N", 0.5, 0.8333, 0.125], ["N", 0.5, 0.3333, 0.125], ["N", 0.6667, 0.6667, 0.125], ["N", 0.8333, 1.0, 0.125], ["N", 0.6667, 0.1667, 0.125], ["N", 0.8333, 0.5, 0.125], ["N", 0.0, 0.8333, 0.125], ["N", 1.0, 0.3333, 0.125], ["Ga", 0.1667, 0.6667, 0.167], ["Ga", 0.3333, 1.0, 0.167], ["Ga", 0.1667, 0.1667, 0.167], ["Ga", 0.3333, 0.5, 0.167], ["Ga", 0.5, 0.8333, 0.167], ["Ga", 0.5, 0.3333, 0.167], ["Ga", 0.6667, 0.6667, 0.167], ["Ga", 0.8333, 1.0, 0.167], ["Ga", 0.6667, 0.1667, 0.167], ["Ga", 0.8333, 0.5, 0.167], ["Ga", 0.0, 0.8333, 0.167], ["Ga", 1.0, 0.3333, 0.167], ["N", 0.0, 0.5, 0.1807], ["N", 0.1667, 0.8333, 0.1807], ["N", 0.0, 0.0, 0.1807], ["N", 0.1667, 0.3333, 0.1807], ["N", 0.3333, 0.6667, 0.1807], ["N", 0.3333, 0.1667, 0.1807], ["N", 0.5, 0.5, 0.1807], ["N", 0.6667, 0.8333, 0.1807], ["N", 0.5, 0.0, 0.1807], ["N", 0.6667, 0.3333, 0.1807], ["N", 0.8333, 0.6667, 0.1807], ["N", 0.8333, 0.1667, 0.1807], ["Ga", 0.0, 0.5, 0.2226], ["Ga", 0.1667, 0.8333, 0.2226], ["Ga", 0.0, 0.0, 0.2226], ["Ga", 0.1667, 0.3333, 0.2226], ["Ga", 0.3333, 0.6667, 0.2226], ["Ga", 0.3333, 0.1667, 0.2226], ["Ga", 0.5, 0.5, 0.2226], ["Ga", 0.6667, 0.8333, 0.2226], ["Ga", 0.5, 0.0, 0.2226], ["Ga", 0.6667, 0.3333, 0.2226], ["Ga", 0.8333, 0.6667, 0.2226], ["Ga", 0.8333, 0.1667, 0.2226], ["N", 0.1667, 0.6667, 0.2363], ["N", 0.3333, 1.0, 0.2363], ["N", 0.1667, 0.1667, 0.2363], ["N", 0.3333, 0.5, 0.2363], ["N", 0.5, 0.8333, 0.2363], ["N", 0.5, 0.3333, 0.2363], ["N", 0.6667, 0.6667, 0.2363], ["N", 0.8333, 1.0, 0.2363], ["N", 0.6667, 0.1667, 0.2363], ["N", 0.8333, 0.5, 0.2363], ["N", 0.0, 0.8333, 0.2363], ["N", 1.0, 0.3333, 0.2363], ["H", 0.3333, 1.0, 0.2582], ["H", 0.1667, 0.1667, 0.2582], ["H", 0.3333, 0.5, 0.2582], ["H", 0.5, 0.8333, 0.2582], ["H", 0.6667, 0.6667, 0.2582], ["H", 0.6667, 0.1667, 0.2582], ["H", 0.8333, 0.5, 0.2582], ["H", 0.0, 0.8333, 0.2582], ["H", 1.0, 0.3333, 0.2582], ["O", 0.8064, 0.1283, 0.6428], ["Al", 0.928, 0.8549, 0.8919], ["Al", 0.9093, 0.0765, 0.6639], ["O", 0.8854, 0.1629, 0.8537], ["O", 0.6782, 0.2113, 0.8509], ["O", 0.8278, 0.288, 0.7933], ["O", 0.9056, 0.1102, 0.7774], ["O", 0.878, 0.5626, 0.9115], ["O", 0.0089, 0.5238, 0.6401], ["O", 0.34, 0.8305, 0.9121], ["O", 0.0044, 0.8413, 0.6922], ["O", 0.9992, 0.4288, 0.8729], ["O", 0.212, 0.6385, 0.8348], ["O", 0.0746, 0.8499, 0.9092], ["O", 0.6301, 0.9949, 0.9116], ["O", 0.2143, 0.9266, 0.775], ["Al", 0.0284, 0.1346, 0.8528], ["O", 0.8863, 0.6665, 0.9647], ["O", 0.3326, 0.0835, 0.9035], ["Al", 0.1662, 0.672, 0.6515], ["Nd", 0.1756, 0.1617, 0.928], ["O", 0.3019, 0.983, 0.7181], ["O", 0.6446, 0.3916, 0.8105], ["Al", 0.3519, 0.8109, 0.8411], ["O", 0.7815, 0.274, 0.9104], ["Al", 0.849, 0.509, 0.9466], ["Al", 0.6772, 0.175, 0.6626], ["O", 0.471, 0.4675, 0.6398], ["O", 0.2815, 0.5096, 0.911], ["O", 0.6082, 0.6335, 0.696], ["O", 0.4993, 0.7984, 0.7035], ["Al", 0.7891, 0.422, 0.7878], ["O", 0.6249, 0.6328, 0.7831], ["Al", 0.6634, 0.8096, 0.7045], ["O", 0.1173, 0.1023, 0.8211], ["O", 0.1287, 0.3955, 0.7924], ["Al", 0.1567, 0.937, 0.7396], ["Al", 0.92, 0.9991, 0.7534], ["O", 0.2136, 0.6867, 0.7782], ["O", 0.1656, 0.8176, 0.6364], ["Al", 0.8608, 0.4507, 0.6622], ["O", 0.1823, 0.3208, 0.6409], ["O", 0.9617, 0.4457, 0.9589], ["O", 0.6256, 0.5578, 0.9177], ["Al", 0.4618, 0.536, 0.9026], ["O", 0.3613, 0.1915, 0.9589], ["Al", 0.9373, 0.691, 0.7132], ["O", 0.4032, 0.6106, 0.8059], ["Al", 0.124, 0.397, 0.8898], ["O", 0.8475, 0.3072, 0.6821], ["Nd", 0.615, 0.697, 0.834], ["O", 0.1726, 0.8302, 0.9609], ["Al", 0.5177, 0.3038, 0.7755], ["O", 0.036, 0.9822, 0.9623], ["O", 0.5353, 0.7184, 0.912], ["O", 0.0876, 0.0509, 0.7398], ["O", 0.1762, 0.3009, 0.8656], ["Al", 0.902, 0.8339, 0.663], ["O", 0.8257, 0.7097, 0.8692], ["Al", 0.3256, 0.3066, 0.6525], ["O", 0.8281, 0.9136, 0.8278], ["O", 0.3091, 0.6706, 0.9632], ["Al", 0.6566, 0.9928, 0.9473], ["O", 0.5639, 0.1562, 0.6939], ["Al", 0.8297, 0.2658, 0.874], ["Al", 0.3116, 0.5232, 0.949], ["O", 0.0447, 0.8099, 0.8172], ["O", 0.462, 0.5261, 0.8647], ["O", 0.7889, 0.9008, 0.6767], ["Al", 0.2265, 0.5685, 0.8022], ["Nd", 0.7206, 0.0712, 0.8152], ["O", 0.419, 0.1482, 0.7972], ["Al", 0.9774, 0.9209, 0.8116], ["O", 0.8589, 0.5463, 0.6908], ["O", 0.0188, 0.0244, 0.8803], ["O", 0.3615, 0.339, 0.6892], ["O", 0.8345, 0.6883, 0.6411], ["Al", 0.3239, 0.8272, 0.9493], ["O", 0.0626, 0.746, 0.7412], ["Al", 0.0816, 0.738, 0.7822], ["Nd", 0.6183, 0.4402, 0.7088], ["Al", 0.2472, 0.9101, 0.8952], ["O", 0.4882, 0.5664, 0.9604], ["O", 0.4468, 0.9222, 0.8129], ["O", 0.0021, 0.1782, 0.6928], ["Nd", 0.285, 0.6965, 0.7294], ["O", 0.8399, 0.8127, 0.9252], ["Nd", 0.5384, 0.2493, 0.9207], ["Al", 0.3537, 0.3436, 0.8676], ["O", 0.7058, 0.335, 0.6426], ["Al", 0.5901, 0.3047, 0.8433], ["O", 0.2141, 0.7324, 0.6859], ["O", 0.6818, 0.384, 0.7577], ["Al", 0.7449, 0.5628, 0.8925], ["O", 0.4389, 0.2427, 0.74], ["O", 0.6715, 0.8508, 0.9617], ["O", 0.6873, 0.3761, 0.9606], ["Al", 0.4408, 0.5301, 0.7781], ["O", 0.9944, 0.3304, 0.7389], ["O", 0.645, 0.4094, 0.8738], ["Al", 0.3016, 0.1984, 0.8115], ["O", 0.757, 0.8705, 0.7378], ["O", 0.1989, 0.3574, 0.9628], ["O", 0.9424, 0.5737, 0.7957], ["Al", 0.001, 0.8233, 0.9451], ["Al", 0.6574, 0.7158, 0.9371], ["O", 0.3837, 0.344, 0.9046], ["O", 0.3266, 0.1598, 0.6393], ["Al", 0.9949, 0.3296, 0.7017], ["Al", 0.7571, 0.7324, 0.7593], ["O", 0.7904, 0.6395, 0.7349], ["Nd", 0.321, 0.9809, 0.6693], ["O", 0.0277, 0.2722, 0.9165], ["O", 0.3842, 0.3504, 0.7875], ["O", 0.5067, 0.0258, 0.7564], ["Al", 0.9711, 0.2935, 0.7749], ["O", 0.309, 0.6623, 0.6374], ["O", 0.4968, 0.8206, 0.8598], ["O", 0.5286, 0.0382, 0.6421], ["O", 0.4, 0.2528, 0.8442], ["O", 0.4914, 0.9693, 0.9622], ["Al", 0.9028, 0.2872, 0.9363], ["Al", 0.5005, 0.8434, 0.8968], ["Nd", 0.3942, 0.5822, 0.6751], ["Nd", 0.224, 0.2981, 0.7289], ["O", 0.3757, 0.5301, 0.7444], ["O", 0.2387, 0.8492, 0.8611], ["O", 0.8056, 0.1461, 0.961], ["O", 0.1744, 0.4678, 0.699], ["Al", 0.4765, 0.1094, 0.7279], ["Al", 0.3898, 0.9845, 0.7847], ["O", 0.9117, 0.8628, 0.7764], ["Nd", 0.0117, 0.6353, 0.8491], ["O", 0.986, 0.9962, 0.6418]]}, "structure_after_r2scan": {"lattice_angstrom": [[9.567, 5.524, 0.0], [-9.567, 5.524, 0.0], [0.0, 0.0, 46.664]], "sites_fractional": [["Ga", 0.999, 0.5004, 0.6005], ["Ga", 0.166, 0.8321, 0.5983], ["Ga", 0.0025, 0.0005, 0.6021], ["Ga", 0.1683, 0.3332, 0.6026], ["Ga", 0.3296, 0.6629, 0.6], ["Ga", 0.3324, 0.1622, 0.6004], ["Ga", 0.4965, 0.4956, 0.6015], ["Ga", 0.6669, 0.8324, 0.5947], ["Ga", 0.5043, 0.0053, 0.6036], ["Ga", 0.6694, 0.3343, 0.6028], ["Ga", 0.8346, 0.671, 0.6027], ["Ga", 0.8297, 0.1634, 0.6031], ["N", 0.1643, 0.6631, 0.5858], ["N", 0.3374, 0.999, 0.5872], ["N", 0.1659, 0.165, 0.5872], ["N", 0.3328, 0.4992, 0.5867], ["N", 0.4997, 0.8353, 0.5885], ["N", 0.5026, 0.331, 0.5879], ["N", 0.6636, 0.6636, 0.5875], ["N", 0.8344, 0.0005, 0.5876], ["N", 0.669, 0.1685, 0.5879], ["N", 0.8325, 0.5026, 0.5883], ["N", 0.9994, 0.8353, 0.587], ["N", 0.9978, 0.3306, 0.5892], ["Ga", 0.1659, 0.6657, 0.5449], ["Ga", 0.3346, 0.0006, 0.5457], ["Ga", 0.1666, 0.1666, 0.5459], ["Ga", 0.3329, 0.4992, 0.5457], ["Ga", 0.4983, 0.8341, 0.5455], ["Ga", 0.5008, 0.3328, 0.5462], ["Ga", 0.6662, 0.6643, 0.5453], ["Ga", 0.8356, 0.0022, 0.5453], ["Ga", 0.667, 0.1673, 0.5463], ["Ga", 0.8329, 0.5002, 0.5463], ["Ga", 0.9995, 0.8338, 0.5457], ["Ga", 0.0001, 0.3329, 0.5466], ["N", 0.0, 0.5, 0.5319], ["N", 0.1667, 0.8333, 0.5319], ["N", 0.0, 0.0, 0.5319], ["N", 0.1667, 0.3333, 0.5319], ["N", 0.3333, 0.6667, 0.5319], ["N", 0.3333, 0.1667, 0.5319], ["N", 0.5, 0.5, 0.5319], ["N", 0.6667, 0.8333, 0.5319], ["N", 0.5, 0.0, 0.5319], ["N", 0.6667, 0.3333, 0.5319], ["N", 0.8333, 0.6667, 0.5319], ["N", 0.8333, 0.1667, 0.5319], ["Ga", 0.0, 0.5, 0.49], ["Ga", 0.1667, 0.8333, 0.49], ["Ga", 0.0, 0.0, 0.49], ["Ga", 0.1667, 0.3333, 0.49], ["Ga", 0.3333, 0.6667, 0.49], ["Ga", 0.3333, 0.1667, 0.49], ["Ga", 0.5, 0.5, 0.49], ["Ga", 0.6667, 0.8333, 0.49], ["Ga", 0.5, 0.0, 0.49], ["Ga", 0.6667, 0.3333, 0.49], ["Ga", 0.8333, 0.6667, 0.49], ["Ga", 0.8333, 0.1667, 0.49], ["N", 0.1667, 0.6667, 0.4762], ["N", 0.3333, 1.0, 0.4762], ["N", 0.1667, 0.1667, 0.4762], ["N", 0.3333, 0.5, 0.4762], ["N", 0.5, 0.8333, 0.4762], ["N", 0.5, 0.3333, 0.4762], ["N", 0.6667, 0.6667, 0.4762], ["N", 0.8333, 1.0, 0.4762], ["N", 0.6667, 0.1667, 0.4762], ["N", 0.8333, 0.5, 0.4762], ["N", 0.0, 0.8333, 0.4762], ["N", 1.0, 0.3333, 0.4762], ["Ga", 0.1667, 0.6667, 0.4343], ["Ga", 0.3333, 1.0, 0.4343], ["Ga", 0.1667, 0.1667, 0.4343], ["Ga", 0.3333, 0.5, 0.4343], ["Ga", 0.5, 0.8333, 0.4343], ["Ga", 0.5, 0.3333, 0.4343], ["Ga", 0.6667, 0.6667, 0.4343], ["Ga", 0.8333, 1.0, 0.4343], ["Ga", 0.6667, 0.1667, 0.4343], ["Ga", 0.8333, 0.5, 0.4343], ["Ga", 0.0, 0.8333, 0.4343], ["Ga", 1.0, 0.3333, 0.4343], ["N", 0.0, 0.5, 0.4206], ["N", 0.1667, 0.8333, 0.4206], ["N", 0.0, 0.0, 0.4206], ["N", 0.1667, 0.3333, 0.4206], ["N", 0.3333, 0.6667, 0.4206], ["N", 0.3333, 0.1667, 0.4206], ["N", 0.5, 0.5, 0.4206], ["N", 0.6667, 0.8333, 0.4206], ["N", 0.5, 0.0, 0.4206], ["N", 0.6667, 0.3333, 0.4206], ["N", 0.8333, 0.6667, 0.4206], ["N", 0.8333, 0.1667, 0.4206], ["Ga", 0.0, 0.5, 0.3786], ["Ga", 0.1667, 0.8333, 0.3786], ["Ga", 0.0, 0.0, 0.3786], ["Ga", 0.1667, 0.3333, 0.3786], ["Ga", 0.3333, 0.6667, 0.3786], ["Ga", 0.3333, 0.1667, 0.3786], ["Ga", 0.5, 0.5, 0.3786], ["Ga", 0.6667, 0.8333, 0.3786], ["Ga", 0.5, 0.0, 0.3786], ["Ga", 0.6667, 0.3333, 0.3786], ["Ga", 0.8333, 0.6667, 0.3786], ["Ga", 0.8333, 0.1667, 0.3786], ["N", 0.1667, 0.6667, 0.3649], ["N", 0.3333, 1.0, 0.3649], ["N", 0.1667, 0.1667, 0.3649], ["N", 0.3333, 0.5, 0.3649], ["N", 0.5, 0.8333, 0.3649], ["N", 0.5, 0.3333, 0.3649], ["N", 0.6667, 0.6667, 0.3649], ["N", 0.8333, 1.0, 0.3649], ["N", 0.6667, 0.1667, 0.3649], ["N", 0.8333, 0.5, 0.3649], ["N", 0.0, 0.8333, 0.3649], ["N", 1.0, 0.3333, 0.3649], ["H", 0.3333, 1.0, 0.3431], ["H", 0.1667, 0.1667, 0.3431], ["H", 0.3333, 0.5, 0.3431], ["H", 0.5, 0.8333, 0.3431], ["H", 0.6667, 0.6667, 0.3431], ["H", 0.6667, 0.1667, 0.3431], ["H", 0.8333, 0.5, 0.3431], ["H", 0.0, 0.8333, 0.3431], ["H", 1.0, 0.3333, 0.3431], ["Ga", 0.9973, 0.4921, 0.9989], ["Ga", 0.1647, 0.8338, 0.0006], ["Ga", 0.0046, 0.9997, 0.9996], ["Ga", 0.1703, 0.333, 0.0007], ["Ga", 0.3315, 0.6682, 0.0029], ["Ga", 0.3366, 0.172, 0.9967], ["Ga", 0.4979, 0.5055, 0.9975], ["Ga", 0.6677, 0.8335, 0.0009], ["Ga", 0.498, 0.9999, 0.0017], ["Ga", 0.6654, 0.3385, 0.9992], ["Ga", 0.8393, 0.6657, 0.0028], ["Ga", 0.8316, 0.1648, 0.0007], ["N", 0.1604, 0.6631, 0.0138], ["N", 0.3328, 0.0025, 0.0133], ["N", 0.1692, 0.1667, 0.0135], ["N", 0.3342, 0.5029, 0.0147], ["N", 0.5011, 0.8338, 0.0148], ["N", 0.5003, 0.3403, 0.0127], ["N", 0.6695, 0.6668, 0.0128], ["N", 0.8362, 0.0003, 0.0134], ["N", 0.6652, 0.1691, 0.0131], ["N", 0.8355, 0.4967, 0.0146], ["N", 0.002, 0.8347, 0.0152], ["N", 1.0, 0.3296, 0.0134], ["Ga", 0.1647, 0.6658, 0.0557], ["Ga", 0.333, 0.0012, 0.0552], ["Ga", 0.1676, 0.1665, 0.0551], ["Ga", 0.3339, 0.4999, 0.0559], ["Ga", 0.5003, 0.8335, 0.0563], ["Ga", 0.4996, 0.3343, 0.0546], ["Ga", 0.6661, 0.6658, 0.0553], ["Ga", 0.8345, 0.0002, 0.0555], ["Ga", 0.6665, 0.1677, 0.0554], ["Ga", 0.8337, 0.4988, 0.0559], ["Ga", 0.0007, 0.8342, 0.0563], ["Ga", 0.0004, 0.3332, 0.0554], ["N", 0.0, 0.5, 0.0694], ["N", 0.1667, 0.8333, 0.0694], ["N", 0.0, 0.0, 0.0694], ["N", 0.1667, 0.3333, 0.0694], ["N", 0.3333, 0.6667, 0.0694], ["N", 0.3333, 0.1667, 0.0694], ["N", 0.5, 0.5, 0.0694], ["N", 0.6667, 0.8333, 0.0694], ["N", 0.5, 0.0, 0.0694], ["N", 0.6667, 0.3333, 0.0694], ["N", 0.8333, 0.6667, 0.0694], ["N", 0.8333, 0.1667, 0.0694], ["Ga", 0.0, 0.5, 0.1113], ["Ga", 0.1667, 0.8333, 0.1113], ["Ga", 0.0, 0.0, 0.1113], ["Ga", 0.1667, 0.3333, 0.1113], ["Ga", 0.3333, 0.6667, 0.1113], ["Ga", 0.3333, 0.1667, 0.1113], ["Ga", 0.5, 0.5, 0.1113], ["Ga", 0.6667, 0.8333, 0.1113], ["Ga", 0.5, 0.0, 0.1113], ["Ga", 0.6667, 0.3333, 0.1113], ["Ga", 0.8333, 0.6667, 0.1113], ["Ga", 0.8333, 0.1667, 0.1113], ["N", 0.1667, 0.6667, 0.125], ["N", 0.3333, 1.0, 0.125], ["N", 0.1667, 0.1667, 0.125], ["N", 0.3333, 0.5, 0.125], ["N", 0.5, 0.8333, 0.125], ["N", 0.5, 0.3333, 0.125], ["N", 0.6667, 0.6667, 0.125], ["N", 0.8333, 1.0, 0.125], ["N", 0.6667, 0.1667, 0.125], ["N", 0.8333, 0.5, 0.125], ["N", 0.0, 0.8333, 0.125], ["N", 1.0, 0.3333, 0.125], ["Ga", 0.1667, 0.6667, 0.167], ["Ga", 0.3333, 1.0, 0.167], ["Ga", 0.1667, 0.1667, 0.167], ["Ga", 0.3333, 0.5, 0.167], ["Ga", 0.5, 0.8333, 0.167], ["Ga", 0.5, 0.3333, 0.167], ["Ga", 0.6667, 0.6667, 0.167], ["Ga", 0.8333, 1.0, 0.167], ["Ga", 0.6667, 0.1667, 0.167], ["Ga", 0.8333, 0.5, 0.167], ["Ga", 0.0, 0.8333, 0.167], ["Ga", 1.0, 0.3333, 0.167], ["N", 0.0, 0.5, 0.1807], ["N", 0.1667, 0.8333, 0.1807], ["N", 0.0, 0.0, 0.1807], ["N", 0.1667, 0.3333, 0.1807], ["N", 0.3333, 0.6667, 0.1807], ["N", 0.3333, 0.1667, 0.1807], ["N", 0.5, 0.5, 0.1807], ["N", 0.6667, 0.8333, 0.1807], ["N", 0.5, 0.0, 0.1807], ["N", 0.6667, 0.3333, 0.1807], ["N", 0.8333, 0.6667, 0.1807], ["N", 0.8333, 0.1667, 0.1807], ["Ga", 0.0, 0.5, 0.2226], ["Ga", 0.1667, 0.8333, 0.2226], ["Ga", 0.0, 0.0, 0.2226], ["Ga", 0.1667, 0.3333, 0.2226], ["Ga", 0.3333, 0.6667, 0.2226], ["Ga", 0.3333, 0.1667, 0.2226], ["Ga", 0.5, 0.5, 0.2226], ["Ga", 0.6667, 0.8333, 0.2226], ["Ga", 0.5, 0.0, 0.2226], ["Ga", 0.6667, 0.3333, 0.2226], ["Ga", 0.8333, 0.6667, 0.2226], ["Ga", 0.8333, 0.1667, 0.2226], ["N", 0.1667, 0.6667, 0.2363], ["N", 0.3333, 1.0, 0.2363], ["N", 0.1667, 0.1667, 0.2363], ["N", 0.3333, 0.5, 0.2363], ["N", 0.5, 0.8333, 0.2363], ["N", 0.5, 0.3333, 0.2363], ["N", 0.6667, 0.6667, 0.2363], ["N", 0.8333, 1.0, 0.2363], ["N", 0.6667, 0.1667, 0.2363], ["N", 0.8333, 0.5, 0.2363], ["N", 0.0, 0.8333, 0.2363], ["N", 1.0, 0.3333, 0.2363], ["H", 0.3333, 1.0, 0.2582], ["H", 0.1667, 0.1667, 0.2582], ["H", 0.3333, 0.5, 0.2582], ["H", 0.5, 0.8333, 0.2582], ["H", 0.6667, 0.6667, 0.2582], ["H", 0.6667, 0.1667, 0.2582], ["H", 0.8333, 0.5, 0.2582], ["H", 0.0, 0.8333, 0.2582], ["H", 1.0, 0.3333, 0.2582], ["O", 0.8029, 0.1295, 0.6426], ["Al", 0.9252, 0.8546, 0.8913], ["Al", 0.9042, 0.0763, 0.6638], ["O", 0.88, 0.1624, 0.8544], ["O", 0.6727, 0.2098, 0.8507], ["O", 0.8167, 0.2813, 0.7924], ["O", 0.892, 0.1008, 0.78], ["O", 0.8731, 0.5624, 0.9113], ["O", 0.0066, 0.5244, 0.641], ["O", 0.3395, 0.8334, 0.9113], ["O", 0.9892, 0.8373, 0.692], ["O", 0.9922, 0.4297, 0.8729], ["O", 0.2081, 0.6438, 0.8344], ["O", 0.0728, 0.8505, 0.9086], ["O", 0.633, 0.9921, 0.9106], ["O", 0.2086, 0.9222, 0.7745], ["Al", 0.0243, 0.1365, 0.8534], ["O", 0.8855, 0.6664, 0.9644], ["O", 0.3287, 0.0864, 0.9043], ["Al", 0.1651, 0.6721, 0.6529], ["Nd", 0.1728, 0.1613, 0.9272], ["O", 0.289, 0.9998, 0.7167], ["O", 0.6361, 0.3865, 0.8107], ["Al", 0.3489, 0.8154, 0.8402], ["O", 0.7731, 0.2737, 0.9107], ["Al", 0.8449, 0.5076, 0.9461], ["Al", 0.6712, 0.1737, 0.663], ["O", 0.4677, 0.4662, 0.6396], ["O", 0.2769, 0.5114, 0.9104], ["O", 0.6049, 0.6331, 0.6951], ["O", 0.4837, 0.7836, 0.7038], ["Al", 0.7823, 0.4189, 0.7882], ["O", 0.6122, 0.6297, 0.7828], ["Al", 0.653, 0.8059, 0.7045], ["O", 0.1064, 0.0983, 0.8217], ["O", 0.115, 0.3909, 0.7946], ["Al", 0.1471, 0.9362, 0.7399], ["Al", 0.9091, 0.9968, 0.7545], ["O", 0.2024, 0.6794, 0.7772], ["O", 0.1693, 0.8183, 0.6366], ["Al", 0.8585, 0.4459, 0.6634], ["O", 0.1831, 0.3211, 0.6408], ["O", 0.9563, 0.4433, 0.9587], ["O", 0.6197, 0.5554, 0.9168], ["Al", 0.4568, 0.5368, 0.9016], ["O", 0.3582, 0.196, 0.9585], ["Al", 0.9281, 0.689, 0.713], ["O", 0.3922, 0.6096, 0.8053], ["Al", 0.118, 0.3985, 0.8896], ["O", 0.8427, 0.3013, 0.6832], ["Nd", 0.599, 0.6963, 0.8323], ["O", 0.1716, 0.8302, 0.9604], ["Al", 0.5115, 0.3058, 0.7762], ["O", 0.0348, 0.983, 0.9614], ["O", 0.5309, 0.7174, 0.9114], ["O", 0.0783, 0.0512, 0.7415], ["O", 0.1711, 0.3033, 0.8653], ["Al", 0.8879, 0.8313, 0.6632], ["O", 0.8264, 0.708, 0.8685], ["Al", 0.3246, 0.3042, 0.6525], ["O", 0.8114, 0.9063, 0.8277], ["O", 0.3063, 0.6692, 0.9627], ["Al", 0.6545, 0.9917, 0.9464], ["O", 0.5549, 0.1617, 0.6934], ["Al", 0.8233, 0.2661, 0.8742], ["Al", 0.3084, 0.5215, 0.9483], ["O", 0.0365, 0.8097, 0.8167], ["O", 0.4596, 0.5248, 0.8639], ["O", 0.7788, 0.9032, 0.6769], ["Al", 0.215, 0.5656, 0.8022], ["Nd", 0.7172, 0.0705, 0.8166], ["O", 0.4087, 0.1463, 0.7965], ["Al", 0.9637, 0.9165, 0.8119], ["O", 0.8494, 0.5403, 0.6914], ["O", 0.0155, 0.027, 0.8813], ["O", 0.3602, 0.3432, 0.6889], ["O", 0.8239, 0.6896, 0.6405], ["Al", 0.3219, 0.8263, 0.9485], ["O", 0.0544, 0.7452, 0.7408], ["Al", 0.0737, 0.7355, 0.7821], ["Nd", 0.6141, 0.4417, 0.7103], ["Al", 0.2467, 0.9148, 0.8948], ["O", 0.4855, 0.5656, 0.96], ["O", 0.4475, 0.9258, 0.8119], ["O", 0.0083, 0.1801, 0.6913], ["Nd", 0.2721, 0.6813, 0.7294], ["O", 0.8356, 0.8094, 0.9245], ["Nd", 0.5328, 0.2634, 0.9204], ["Al", 0.3474, 0.3433, 0.8669], ["O", 0.7068, 0.3334, 0.6424], ["Al", 0.5821, 0.3011, 0.8436], ["O", 0.2067, 0.7372, 0.6869], ["O", 0.6753, 0.3843, 0.7579], ["Al", 0.7412, 0.5617, 0.8917], ["O", 0.4325, 0.2536, 0.74], ["O", 0.669, 0.8496, 0.9612], ["O", 0.6824, 0.377, 0.9604], ["Al", 0.4274, 0.5249, 0.7781], ["O", 0.9968, 0.3083, 0.7395], ["O", 0.6365, 0.4037, 0.8746], ["Al", 0.2913, 0.1939, 0.8117], ["O", 0.7472, 0.8682, 0.7378], ["O", 0.1968, 0.3552, 0.9621], ["O", 0.9359, 0.5706, 0.7968], ["Al", 0.9979, 0.8224, 0.9443], ["Al", 0.6533, 0.7142, 0.9364], ["O", 0.3759, 0.3447, 0.9042], ["O", 0.3233, 0.1552, 0.6399], ["Al", 0.9924, 0.3236, 0.7023], ["Al", 0.7468, 0.7291, 0.7594], ["O", 0.7816, 0.6375, 0.7349], ["Nd", 0.3201, 0.9783, 0.6697], ["O", 0.0237, 0.272, 0.9162], ["O", 0.3747, 0.3487, 0.7885], ["O", 0.494, 0.0279, 0.7544], ["Al", 0.9633, 0.2843, 0.776], ["O", 0.3067, 0.6588, 0.6387], ["O", 0.4919, 0.8193, 0.8588], ["O", 0.524, 0.0359, 0.6426], ["O", 0.3919, 0.248, 0.8443], ["O", 0.4896, 0.9667, 0.9617], ["Al", 0.897, 0.2854, 0.9358], ["Al", 0.4988, 0.8439, 0.8959], ["Nd", 0.3887, 0.5726, 0.6755], ["Nd", 0.2183, 0.2902, 0.7278], ["O", 0.36, 0.5212, 0.7444], ["O", 0.238, 0.8562, 0.8605], ["O", 0.8027, 0.1444, 0.9607], ["O", 0.1671, 0.4703, 0.6994], ["Al", 0.4642, 0.1163, 0.7272], ["Al", 0.3856, 0.9856, 0.7838], ["O", 0.9002, 0.8578, 0.7766], ["Nd", 0.0113, 0.6409, 0.8485], ["O", 0.976, 0.9926, 0.6415]]}, "definitions": "The barrier for holes is the channel's valence edge less the insulator's, and that for electrons is the insulator's conduction edge less the channel's. By our own rule, the glass's valence edge passes over one filled level for every 20 anions, which in oxides usually puts it 0.2 to 0.7 eV under the highest, and with nitrogen can put it further. Its conduction edge passes over up to as many empty levels that are spread over fewer than ten atoms.", "run_times": ["r²SCAN and HSE06 on the channel's crystal in our DFT code (4 atoms): 11 s on 16 vCPUs (Intel Xeon).", "melt, quench and vibrations of the glass with PET-MAD, 6 runs (115 atoms): 941 to 2,839 s each on 4 vCPUs (AMD EPYC, Intel Xeon).", "r²SCAN relaxation of the glass in our DFT code, 6 runs (115 atoms): 229 to 498 s each on 16 vCPUs (AMD EPYC, Intel Xeon).", "levels of the glass in our DFT code, once with HSE06 and twice with dielectric-dependent PBE0, 6 runs (115 atoms): 176 to 435 s each on 16 vCPUs (AMD EPYC, Intel Xeon).", "melt and quench of the insulator on the channel with PET-MAD, 10 runs (302 atoms): 724 to 2,618 s each on 16 vCPUs (AMD EPYC, Intel Xeon).", "r²SCAN relaxation of the stack in our DFT code, 10 runs (392 atoms): 469 to 1,526 s each on 16 vCPUs (AMD EPYC, Intel Xeon)."]}